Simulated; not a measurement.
{"formula": "Zr4CoNi3", "space_group": "Pmm2", "property": "relaxed structure and formation energy", "method": {"name": "r²SCAN", "program": "dft", "known_error": "On magnetic metals in our tests, it missed measured formation enthalpies by 0.08 eV per atom and volumes by 2% on average. Its competing phases and elements may have used any of our builds. Put on one zero, their energies agreed within 0.13 meV per atom in nine of ten, but about one magnetic run in fifty ended in another state."}, "notes": ["A learned potential took the relaxation's first steps, and DFT finished it. No distortion of lower symmetry was looked for, except any that an order of spins or orbitals brings, so the crystal may be unstable against one.", "The hull is built from a list of measured and predicted phases of these elements, in the same method. Most of those were relaxed by a learned potential and then loosely by DFT, which in a few left the potential's cell as it was.", "In our tests the cohesive energies of 22 transition metals missed by 0.4 eV per atom on average, and a compound carries its elements' errors in proportion.", "The states at the Fermi level are averaged over about 0.1 eV.", "A label such as Zr1 counts that element's sites, in the structure's order.", "The formation energy is relative to ω-Zr (lower in r²SCAN than its usual form), ferromagnetic fcc Co (lower in r²SCAN than its usual form) and ferromagnetic fcc Ni.", "Our list of phases has no other structure of this formula, so none was compared.", "r²SCAN puts the magnetic metals Cr, Fe and Co too low in energy beside many of their compounds, so one that has been made can seem unstable, most of all where that element is among its competing phases. In our tests, the formation energies of CoSb, Co₂P, Zr₂Co, HfCo₂, FeGe, FeSi and Cr₃Si lay about 0.1 to 0.2 eV per atom above measured ones, but those of Pt's alloys with Cr or Fe (CrPt₃, FePt, FePt₃ and Fe₃Pt) lay about as far below.", "r²SCAN can give a metal moments that are too large, or that the real one lacks, and can choose the wrong order."], "structure": {"cell": {"a": 3.239, "b": 4.076, "c": 9.965}, "sites": [["Zr", "1a", 0, 0, 0], ["Zr", "1b", 0, 0.5, 0.2808], ["Zr", "1c", 0.5, 0, 0.5066], ["Zr", "1d", 0.5, 0.5, 0.781], ["Co", "1a", 0, 0, 0.7289], ["Ni", "1b", 0, 0.5, 0.5563], ["Ni", "1c", 0.5, 0, 0.2248], ["Ni", "1d", 0.5, 0.5, 0.0613]], "relaxed_in": "r²SCAN", "before_relaxation": {"source": "a calculated one from the Alexandria database", "space_group": "Pmm2", "cell": {"a": 3.321, "b": 4.061, "c": 9.95}, "sites": [["Zr", "1a", 0, 0, 0], ["Zr", "1b", 0, 0.5, 0.2843], ["Zr", "1c", 0.5, 0, 0.5078], ["Zr", "1d", 0.5, 0.5, 0.7831], ["Co", "1a", 0, 0, 0.7303], ["Ni", "1b", 0, 0.5, 0.5595], ["Ni", "1c", 0.5, 0, 0.227], ["Ni", "1d", 0.5, 0.5, 0.0624]]}}, "values": {"formation_energy_eV_per_atom": -0.401, "energy_above_hull_meV_per_atom": 20, "cohesive_energy_eV_per_atom": 5.58, "band_gap_eV": 0.0, "states_at_fermi_level_per_eV_per_atom": 0.67, "unenhanced_sommerfeld_coefficient_mJ_per_K2_per_mol_of_atoms": 1.58, "density_g_per_cm3": 7.57, "volume_Å3_per_atom": 16.44, "magnetic_order": "antiferromagnetic", "kind_of_order_is_decided_in_this_method": true, "net_moment_μB_per_formula_unit": 0.0, "dimensions_of_bonding": 3, "is_polar": true, "nearest_neighbours_Å": {"Ni–Ni": 2.61, "Zr–Co": 2.65, "Zr–Ni": 2.65}, "neighbours": {"Zr1": "6 Ni (4 at 2.67 and 2 at 2.76 Å), 1 Co at 2.70 Å and 8 Zr (2 at 3.24, 4 at 3.40 and 2 at 3.46 Å)", "Zr2": "7 Ni (4 at 2.66, 2 at 2.72 and 1 at 2.75 Å) and 8 Zr (2 at 3.24, 4 at 3.44 and 2 at 3.46 Å)", "Zr3": "5 Ni (4 at 2.65 and 1 at 2.81 Å), 2 Co at 2.74 Å and 8 Zr (2 at 3.24, 2 at 3.41 and 4 at 3.44 Å)", "Zr4": "4 Co at 2.65 Å, 3 Ni (2 at 2.76 and 1 at 2.79 Å) and 8 Zr (2 at 3.24, 4 at 3.40 and 2 at 3.41 Å)", "Co": "7 Zr (4 at 2.65, 1 at 2.70 and 2 at 2.74 Å) and 2 Ni at 2.67 Å", "Ni1": "7 Zr (4 at 2.65, 1 at 2.75 and 2 at 2.76 Å) and 2 Co at 2.67 Å", "Ni2 and Ni3": "2 Ni at 2.61 Å and 7 Zr at 2.66 to 2.81 Å"}, "shortest_distances_of_other_pairs_Å": {"Co–Co": 3.24}, "lowest_mixture_of_other_formulas": [{"formula": "ZrNi", "space_group": "Cmcm", "share_of_atoms": 0.75, "formation_energy_eV_per_atom": -0.456, "structure_is_from": "the Materials Project"}, {"formula": "ZrCo", "space_group": "Pm-3m", "share_of_atoms": 0.25, "formation_energy_eV_per_atom": -0.318, "structure_is_from": "the Materials Project"}], "energy_above_that_mixture_meV_per_atom": 20}, "notes_on_the_results": {"notes": ["The relaxed crystal is itself among the listed phases, one from Alexandria."]}, "run_times": {"relaxation_and_ground_state": ["The learned potential PET-OMat, first guess at the structure, which DFT may not use (8 atoms): 9 s on 4 vCPUs (AMD EPYC).", "r²SCAN single point, 9 runs (8 atoms): from 16 s (252 k-points, light settings) to 34 s (288 k-points, spin-polarised, light settings) on 4 vCPUs (AMD EPYC), summing to 4.3 min.", "r²SCAN single point, 13 runs (spin-polarised): from 20 s (16 atoms, 126 k-points, light settings) to 2.4 min (32 atoms, 176 k-points) on 16 vCPUs (AMD EPYC), summing to 12 min.", "r²SCAN relaxation (8 atoms, 294 k-points, spin-polarised, 5 steps): 25 s on 16 vCPUs (AMD EPYC).", "r²SCAN single point, 3 runs (16 atoms, spin-polarised, light settings): from 59 s (144 k-points) to 4.4 min (126 k-points) on 16 vCPUs (AMD EPYC), summing to 6.4 min.", "r²SCAN single point with band energies (16 atoms, 352 k-points, bands at 150 k-points, spin-polarised): 2.1 min on 16 vCPUs (AMD EPYC).", "Together these used 5.7 vCPU-hours."]}}